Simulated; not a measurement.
{"formula": "K2MnCl2F4", "space_group": "I4/mmm", "property": "relaxed structure and formation energy", "method": {"name": "r²SCAN+U (U = 1.7 eV on Mn)", "program": "dft", "known_error": "On oxides and halides with a U in our tests, it missed measured formation enthalpies by 0.03 eV per atom and volumes by 1% on average. Its competing phases and elements may have used any of our builds. Put on one zero, their energies agreed within 0.13 meV per atom in nine of ten, but about one magnetic run in fifty ended in another state."}, "notes": ["A learned potential took the relaxation's first steps, and DFT finished it. No distortion of lower symmetry was looked for, except any that an order of spins or orbitals brings, so the crystal may be unstable against one.", "The hull is built from a list of measured and predicted phases of these elements, in the same method. Most of those were relaxed by a learned potential and then loosely by DFT, which in a few left the potential's cell as it was.", "The energies of the metals with a U, and of O₂, F₂ and Cl₂, each have a shift that is fitted to measured formation enthalpies.", "In our tests on fluorides of Cr and Co, the method favoured the metal's higher valence by about 0.2 eV per metal atom, which bears on the energy above the hull.", "The formation energy is relative to bcc K, Mn's fitted energy, Cl₂'s fitted energy and F₂'s fitted energy.", "Our list of phases has no other structure of this formula, so none was compared.", "In our tests on five chlorides and bromides, the gap in r²SCAN with a U was up to 1.5 eV too narrow. We have tested no fluoride, whose gap may be several eV too narrow.", "r²SCAN+U can choose the wrong magnetic order, or give one to a crystal that really has none."], "caution": "Some of these results are doubtful; see the notes after them.", "structure": {"cell": {"a": 6.647, "c": 8.62}, "sites": [["K", "4d", 0, 0.5, 0.25], ["Mn", "2a", 0, 0, 0], ["Cl", "4e", 0, 0, 0.2677], ["F", "8i", 0.272, 0, 0]], "relaxed_in": "r²SCAN+U (U = 1.7 eV on Mn)", "before_relaxation": {"source": "a calculated one, made by putting other elements into a structure from the Materials Project or the Crystallography Open Database and relaxing it with the learned potential PET-OMat", "space_group": "I4/mmm", "cell": {"a": 6.787, "c": 8.874}, "sites": [["K", "4d", 0, 0.5, 0.25], ["Mn", "2a", 0, 0, 0], ["Cl", "4e", 0, 0, 0.2631], ["F", "8i", 0.2714, 0, 0]]}}, "values": {"formation_energy_eV_per_atom": -2.489, "energy_above_hull_meV_per_atom": 9, "band_gap_eV": 2.2, "gap_is_direct": true, "least_direct_gap_eV": 2.2, "density_g_per_cm3": 2.44, "volume_Å3_per_atom": 21.16, "magnetic_order": "ferromagnetic", "kind_of_order_is_decided_in_this_method": false, "net_moment_μB_per_formula_unit": 3.0, "dimensions_of_bonding": 3, "is_polar": false, "nearest_neighbours_Å": {"Mn–F": 1.81, "Mn–Cl": 2.31, "K–F": 2.63}, "neighbours": {"K": "4 F at 2.63 Å and 4 Cl at 3.33 Å", "Mn": "4 F at 1.81 Å and 2 Cl at 2.31 Å [MnF₄Cl₂ octahedron]", "Cl": "1 Mn at 2.31 Å and 4 K at 3.33 Å", "F": "1 Mn at 1.81 Å and 2 K at 2.63 Å"}, "shortest_distances_of_other_pairs_Å": {"K–Mn": 3.96}, "lowest_mixture_of_other_formulas": [{"formula": "K2MnF6", "space_group": "P6_3mc", "share_of_atoms": 0.667, "formation_energy_eV_per_atom": -2.936, "structure_is_from": "the Materials Project"}, {"formula": "K2MnCl6", "space_group": "Fm-3m", "share_of_atoms": 0.333, "formation_energy_eV_per_atom": -1.623, "structure_is_from": "the Materials Project"}], "energy_above_that_mixture_meV_per_atom": 9}, "notes_on_the_results": {"notes": ["Another state ties with parallel spins, which are shown by convention.", "The lowest orders that were compared lie within 1 meV per magnetic atom of each other, so in this method the crystal would order only below about 10 K, if at all, unless other pairs of spins couple more strongly.", "The magnetic order is undecided, since the lowest states are too close to rank with confidence.", "The gap depends on the order: in r²SCAN+U and on the same k-points, another state, with opposed spins and no net moment, has a gap that is 0.19 eV wider.", "Occupations of the d shells' natural orbitals, out of 1 for each spin, with U = 1.7 eV on Mn: Mn, majority 0.99 × 3, 0.54, 0.40 and minority 0.32, 0.29, 0.13, 0.11 × 2.", "The band gap is direct, at the zone-boundary point k = (0, 0, 1). Both edges of the gap belong to the majority spin. Here k is in the reciprocal axes of the conventional cell."]}, "run_times": {"relaxation_and_ground_state": ["r²SCAN+U single point, 10 runs (spin-polarised): from 5 s (9 atoms, 3×3×3 k-mesh, light settings) to 34 s (18 atoms, 108 k-points) on 4 vCPUs, summing to 1.9 min.", "r²SCAN+U relaxation (9 atoms, 75 k-points, spin-polarised, 6 steps): 10 s on 4 vCPUs (AMD EPYC 9R45).", "r²SCAN+U single point (9 atoms, 3×3×3 k-mesh, light settings): 4 s on 4 vCPUs (AMD EPYC 9R45).", "r²SCAN+U single point with band energies, 2 runs (9 atoms, 6×6×6 k-mesh, spin-polarised): 11 s (bands at 12 k-points) and 19 s (bands at 59 k-points) on 4 vCPUs (AMD EPYC 9R45).", "Together these used 10 vCPU-minutes."]}}